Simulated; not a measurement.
{"formula": "Tl2Sc2SnSe6", "space_group": "C2/m", "property": "electric field gradients and quadrupole couplings", "method": {"name": "r²SCAN+rVV10", "program": "dft", "known_error": "In our tests on 74 crystals, 83 quadrupole couplings of various elements lay typically 10% from the measured ones, and within 25% four times in five, though small ones can be far off."}, "notes": ["The gradients are for atoms at rest. Vzz is the tensor's principal value of largest size. A coupling is the size of eQVzz/h, for the isotope's tabulated quadrupole moment Q (Stone, IAEA, INDC(NDS)-0833, 2021). A site's number counts its element's sites in the structure's order.", "Spin–orbit coupling is left out, which can move the gradients at and beside Tl and Sn. In our tests it moved some heavy elements' by next to nothing, and Bi's in Bi₂Se₃ by over half.", "We haven't compared a gradient at Tl with measurement, so the known error doesn't cover it."], "caution": "The crystal's structure or ground state is in some doubt; see the notes after the results.", "values": {"sites": {"Tl": {"Vzz_1e21_V_per_m2": -8.84, "asymmetry": 0.11}, "Sc": {"Vzz_1e21_V_per_m2": -0.33, "asymmetry": 0.05, "Vzz_axis": "towards a neighbouring Se", "isotope": "45Sc", "quadrupole_coupling_size_MHz": 1.76, "highest_NQR_line_MHz": 0.376}, "Sn": {"Vzz_1e21_V_per_m2": -2.92, "asymmetry": 0.5}, "Se1": {"Vzz_1e21_V_per_m2": 16.6, "asymmetry": 0.13}, "Se2": {"Vzz_1e21_V_per_m2": 17.7, "asymmetry": 0.18}}}, "structure": {"cell": {"a": 6.732, "b": 11.724, "c": 8.087, "beta": 106.59}, "sites": [["Tl", "4g", 0, 0.168, 0], ["Sc", "4h", 0, 0.3302, 0.5], ["Sn", "2c", 0, 0, 0.5], ["Se", "4i", 0.265, 0, 0.3048], ["Se", "8j", 0.2365, 0.1645, 0.6978]], "relaxed_in": "r²SCAN+rVV10", "starting_structure": "a calculated one from the Alexandria database"}, "ground_state": {"method": "r²SCAN+rVV10", "program": "dft", "energy_above_hull_meV_per_atom": 33, "magnetic_order": "none"}, "notes_on_the_results": {"notes": ["The remaining notes are on the crystal's structure and ground state.", "In r²SCAN+rVV10, a gap as narrow as this crystal's is often half the real one, or less."]}, "run_times": {"this_property": ["r²SCAN+rVV10 single point with electric field gradients (11 atoms, 180 k-points): 7 s on 16 vCPUs (AMD EPYC)."]}}